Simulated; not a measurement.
{"formula": "Sc2Au8Al", "space_group": "Immm", "property": "electric field gradients and quadrupole couplings", "method": {"name": "r²SCAN", "program": "dft", "known_error": "These runs use's own PAW data, which differ from the ground state's."}, "notes": ["The gradients are for atoms at rest. Vzz is the tensor's principal value of largest size. A coupling is the size of eQVzz/h, for the isotope's tabulated quadrupole moment Q (Stone, IAEA, INDC(NDS)-0833, 2021). A site's number counts its element's sites in the structure's order.", "Spin–orbit coupling is left out, which can move the gradients at and beside Au. In our tests it moved some heavy elements' by next to nothing, and Bi's in Bi₂Se₃ by over half."], "caution": "Some of these results are doubtful; see the notes after them.", "values": {"sites": {"Sc": {"Vzz_1e21_V_per_m2": -2.03, "asymmetry": 0.53, "isotope": "45Sc", "quadrupole_coupling_size_MHz": 10.8, "highest_NQR_line_MHz": 2.25}, "Au1": {"Vzz_1e21_V_per_m2": -6.85, "asymmetry": 0.81, "Vzz_axis": "along c", "isotope": "197Au", "quadrupole_coupling_size_MHz": 90.6, "highest_NQR_line_MHz": 50.0}, "Au2": {"Vzz_1e21_V_per_m2": 13.7, "asymmetry": 0.11, "Vzz_axis": "along a", "isotope": "197Au", "quadrupole_coupling_size_MHz": 181, "highest_NQR_line_MHz": 90.5}, "Au3": {"Vzz_1e21_V_per_m2": 16.3, "asymmetry": 0.39, "Vzz_axis": "at 84° to its shortest bond (to Al)", "isotope": "197Au", "quadrupole_coupling_size_MHz": 216, "highest_NQR_line_MHz": 111}, "Al": {"Vzz_1e21_V_per_m2": 3.82, "asymmetry": 0.27, "isotope": "27Al", "quadrupole_coupling_size_MHz": 13.5, "highest_NQR_line_MHz": 4.0}}}, "structure": {"cell": {"a": 4.715, "b": 6.479, "c": 12.965}, "sites": [["Sc", "4i", 0, 0, 0.1994], ["Au", "4g", 0, 0.2245, 0], ["Au", "4j", 0.5, 0, 0.3257], ["Au", "8l", 0, 0.2826, 0.3685], ["Al", "2c", 0.5, 0.5, 0]], "relaxed_in": "r²SCAN", "starting_structure": "a calculated one from the Alexandria database"}, "ground_state": {"method": "r²SCAN", "program": "dft", "energy_above_hull_meV_per_atom": 46, "magnetic_order": "none"}, "notes_on_the_results": {"notes": ["By Löwdin's projections in the DFT code, Au1's d orbitals hold 9.69 electrons, and dxy + dx²−y² − (dxz + dyz)/2 − dz² is +0.03, with z along the axis of Vzz; Au2's d orbitals hold 9.68 electrons, and dxy + dx²−y² − (dxz + dyz)/2 − dz² is +0.01, with z along the axis of Vzz; Au3's d orbitals hold 9.65 electrons, and dxy + dx²−y² − (dxz + dyz)/2 − dz² is −0.05, with z along the axis of Vzz. These counts move charge from anions to cations, so they compare only between sites with like neighbours, and to about 0.03 electron. A positive imbalance makes Vzz more positive, but uneven p orbitals, which aren't counted, often outweigh it.", "The gradient at Au1, Au2 and Au3 is less sure than the known error says. Those of linear gold(I) were 11 to 38% too small, and those of square-planar gold(III) up to 1.9 mm/s off, most of all where the measured one is near zero.", "At Sc and Al, a coarser mesh of k-points may change the gradient by up to a quarter, or by 0.04 × 10²¹ V/m² where it is small.", "Where the asymmetry is near 1, Vzz's sign and axis say little."]}, "run_times": {"this_property": ["r²SCAN single point with electric field gradients (11 atoms, 1,024 k-points): 88 s on 4 vCPUs (Intel Xeon).", "r²SCAN single point with electric field gradients on a coarser k-mesh as a check (11 atoms, 432 k-points): 33 s on 4 vCPUs (Intel Xeon).", "r²SCAN single point (11 atoms, 432 k-points): 59 s on 4 vCPUs (Intel Xeon).", "Together these used 12 vCPU-minutes."]}}